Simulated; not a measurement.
{"formula": "Sr2YCu2CoO7", "space_group": "Ima2", "property": "a calculation that gave no result", "of": {"calculation": "magnetocrystalline anisotropy", "settings": {"functional": "r2SCAN", "self-consistent": false}}, "method": {"name": "magnetocrystalline anisotropy, for the crystal as relaxed in r²SCAN+U (U = 2.3 eV on Co)", "program": "dft"}, "notes": ["The remaining notes are on the crystal's structure and ground state.", "r²SCAN binds monovalent Cu in oxides too weakly against divalent Cu and the metal, by about 0.1 eV for each Cu atom in our test against measurement. So it makes Cu₂O unstable against CuO and Cu, though the real one is stable.", "r²SCAN+U can choose the wrong magnetic order, or give one to a crystal that really has none."], "caution": "The crystal's structure or ground state is in some doubt; see the notes after the results.", "structure": {"cell": {"a": 22.829, "b": 5.439, "c": 5.384}, "sites": [["Sr", "8c", 0.1514, 0.0094, 0], ["Y", "4a", 0, 0, 0.0011], ["Cu", "8c", 0.0716, 0.5001, 0.0016], ["Co", "4b", 0.25, 0.5609, 0.9625], ["O", "4b", 0.25, 0.6146, 0.6078], ["O", "8c", 0.062, 0.2466, 0.2484], ["O", "8c", 0.0647, 0.7475, 0.2543], ["O", "8c", 0.1745, 0.0335, 0.516]], "relaxed_in": "r²SCAN+U (U = 2.3 eV on Co)", "starting_structure": "a calculated one from the Materials Project"}, "ground_state": {"method": "r²SCAN+U", "program": "dft", "energy_above_hull_meV_per_atom": 9, "magnetic_order": "antiferromagnetic"}, "notes_on_the_results": {"notes": ["The anisotropy is not settled, since the spins' response to spin–orbit coupling comes out unstable. An unstable response may be the method's fault, or the calculated collinear order may be no minimum.", "The remaining notes are on the crystal's structure and ground state.", "The crystal has moments on Cu, which has no U, and in our tests on such compounds the gap in r²SCAN+U was typically a third of HSE06's."]}, "run_times": {"this_calculation": ["r²SCAN single point with force-theorem magnetic anisotropy, stopped by an error, 3 runs (26 atoms, 64 k-points, spin-polarised): 2.4 to 5.2 min each on 16 vCPUs (AMD EPYC), summing to 11 min."]}}